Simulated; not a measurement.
{"formula": "CdSiO3", "space_group": "P2_1/c", "property": "relaxed structure and ground state", "method": {"name": "AM05", "program": "VASP 6.6.1", "in_general": "The crystal is relaxed with density functional theory in VASP, a plane-wave PAW code, using AM05, a GGA functional, with spin. DFT starts from a learned potential's guess (PET-MAD or PET-OMat) where that lies near the starting structure, and from the starting structure too where the guess goes far. A few collinear magnetic orders are tried wherever a moment survives, and the relaxation keeps the starting symmetry unless such an order lowers it. All this is at 0 K, for perfectly ordered crystals, without zero-point energy, spin–orbit coupling, a Hubbard U or long-range dispersion forces. VASP gives the energies, forces and stresses, and our own optimiser moves the atoms and the cell, with the stress corrected for the finite cutoff."}, "structure": {"cell": {"a": 7.001, "b": 7.295, "c": 15.125, "beta": 95.23}, "sites": [["Cd", "4e", 0.0121, 0.1232, 0.2486], ["Cd", "4e", 0.2483, 0.6269, 0.599], ["Cd", "4e", 0.2525, 0.1208, 0.6023], ["Si", "4e", 0.2371, 0.1622, 0.9104], ["Si", "4e", 0.2391, 0.59, 0.9111], ["Si", "4e", 0.453, 0.6228, 0.3025], ["O", "4e", 0.0407, 0.1244, 0.8454], ["O", "4e", 0.0409, 0.6311, 0.8487], ["O", "4e", 0.2227, 0.1211, 0.0138], ["O", "4e", 0.2327, 0.6287, 0.016], ["O", "4e", 0.2976, 0.1237, 0.4002], ["O", "4e", 0.3026, 0.6228, 0.2143], ["O", "4e", 0.317, 0.1238, 0.2032], ["O", "4e", 0.4159, 0.6978, 0.8674], ["O", "4e", 0.4159, 0.0557, 0.8674]], "relaxed_in": "AM05", "starting_structure": "a measured one from the Crystallography Open Database", "before_relaxation": {"space_group": "P2_1/c", "cell": {"a": 6.946, "b": 7.256, "c": 15.07, "beta": 94.79}, "sites": [["Cd", "4e", 0.0123, 0.1239, 0.2485], ["Cd", "4e", 0.2496, 0.6279, 0.5987], ["Cd", "4e", 0.2537, 0.1199, 0.6015], ["Si", "4e", 0.2385, 0.1612, 0.9101], ["Si", "4e", 0.2394, 0.5902, 0.9106], ["Si", "4e", 0.4539, 0.6233, 0.3014], ["O", "4e", 0.0431, 0.1232, 0.8463], ["O", "4e", 0.0428, 0.6305, 0.8491], ["O", "4e", 0.2259, 0.1201, 0.0132], ["O", "4e", 0.2314, 0.6289, 0.0148], ["O", "4e", 0.2977, 0.1239, 0.4004], ["O", "4e", 0.3046, 0.6241, 0.2141], ["O", "4e", 0.3173, 0.1255, 0.2045], ["O", "4e", 0.4158, 0.6982, 0.8667], ["O", "4e", 0.4167, 0.0551, 0.8659]]}}, "values": {"volume_Å3_per_atom": 12.82, "density_g_per_cm3": 4.88, "band_gap_eV": 2.72, "least_direct_gap_eV": 2.77, "magnetic_order": "none"}, "measured": ["Measured at an unlisted temperature: a = 6.946 Å, b = 7.256 Å, c = 15.070 Å and β = 94.79° (Weil, Acta Crystallographica E, 2005; COD 2206022). The relaxed volume is 1.6% larger. In the measured cell, the relaxed fractional coordinates put every atom within 0.03 Å of its measured place."], "notes_on_the_results": {"notes": ["Relaxed CdSiO₃: space group P2_1/c, 60 atoms in the primitive cell, 12.82 Å³ per atom, 4.88 g/cm³", "Neighbours: Cd1 has 7 O (6 at 2.30 to 2.39 and 1 at 2.90 Å). Cd2 and Cd3 have 6 O at 2.18 to 2.53 Å [CdO₆ octahedron, uneven bonds, angles 65 to 110°]. Si1, Si2 and Si3 have 4 O at 1.60 to 1.67 Å [SiO₄ tetrahedron, angles 102 to 122°]. O1, O2, O6 and O7 have 1 Si at 1.62 to 1.64 Å and 3 Cd at 2.25 to 2.53 Å. O3 and O4 have 1 Si at 1.60 to 1.62 Å and 2 Cd at 2.18 to 2.31 Å. O5 has 2 Si at 1.62 and 1.63 Å (147° apart) and 1 Cd at 2.90 Å. O8 and O9 have 2 Si at 1.65 to 1.67 Å (140° apart) and 1 Cd at 2.39 to 2.42 Å. The shortest Cd–Si distance is 3.05 Å, Si–Si 3.12 Å and Cd–Cd 3.44 Å.", "Elemental O couldn't be calculated in AM05, so there is no formation energy.", "Magnetism: no moments survive from a start with parallel spins.", "Band gap (AM05): 2.72 eV, indirect, from a point near k = (0.48, 0, 0.32) to Γ. The least direct gap is 2.77 eV, at Γ. Here k is in the reciprocal axes of the conventional cell."]}, "run_times": {"this_calculation": ["The learned potential PET-MAD, first guess at the structure, which DFT may not use (60 atoms): 13 s on 4 vCPUs (Intel Xeon).", "VASP, AM05 single point, 2 runs (60 atoms): 7.5 min (8 k-points, spin-polarised, light settings) and 24 min (32 k-points) on 32 vCPUs.", "The learned potential PET-OMat, finite-difference Hessian to precondition DFT's relaxation (60 atoms): 17 s on 4 vCPUs (Intel Xeon).", "VASP, AM05 relaxation (60 atoms, 8 k-points, 4 steps): 11 min on 32 vCPUs (Intel Xeon).", "VASP, AM05 single point with band energies (60 atoms, 18 k-points, bands at 86 k-points): 85 min on 32 vCPUs (Intel Xeon).", "Together these used 68 vCPU-hours."]}}